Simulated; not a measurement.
{"formula": "Sc5Sb2", "space_group": "Cmcm", "property": "magnetic moments under pressure", "method": {"name": "r²SCAN, from cells of slightly less and more volume with the shape and atoms relaxed, at 0 K", "program": "dft", "known_error": "In our tests of r²SCAN on three strongly magnetic metals, the net moment's fall with pressure was within 12% of the measured one in two of them, but three times too small in YFe₂, and in 29 crystals whose d ln m/d ln V was 1 or more, another meta-GGA found no magnetic order in half, and typically differed by a factor of two in the rest."}, "notes": ["The values leave out spin–orbit coupling."], "caution": "The crystal's structure or ground state is in some doubt; see the notes after the results.", "structure": {"cell": {"a": 4.254, "b": 36.491, "c": 4.233}, "sites": [["Sc", "4c", 0, 0.0343, 0.25], ["Sc", "4c", 0, 0.2499, 0.25], ["Sc", "4c", 0, 0.4645, 0.25], ["Sc", "4c", 0, 0.6099, 0.25], ["Sc", "4c", 0, 0.8238, 0.25], ["Sb", "4c", 0, 0.6901, 0.25], ["Sb", "4c", 0, 0.9046, 0.25]], "relaxed_in": "r²SCAN", "starting_structure": "a calculated one from the Alexandria database"}, "values": {"log_moment_slope_with_log_volume": 2.36, "hydrostatic_bulk_modulus_GPa": 71.9}, "ground_state": {"method": "r²SCAN", "program": "dft", "energy_above_hull_meV_per_atom": 22, "magnetic_order": "ferrimagnetic", "kind_of_order_is_decided_in_this_method": false}, "notes_on_the_results": {"notes": ["With 2% less and more volume (steps of 0.02 in ln V), and the shape and atoms relaxed, in the same magnetic order, the pressure changes by +1.49 and −1.38 GPa, which is a bulk modulus of 71.9 GPa. Each 1% of volume changes a by 0.37%, b by 0.23% and c by 0.40%.", "The integral of the spin density's size, which is 0.19 μB per atom, changes by −4.72% when squeezed and by +4.70% when stretched, so d ln m/d ln V is 2.36. The net moment changes by −0.036 and +0.035 μB per formula unit.", "The remaining notes are on the crystal's structure and ground state.", "The magnetic order is undecided, since the lowest states are too close to rank with confidence. DFT often gives a metal weak moments that the real one lacks, so this one's may not be real."]}, "run_times": {"this_property": ["r²SCAN relaxation in a fixed cell, 6 runs (14 atoms, 256 k-points, spin-polarised): from 49 s to 6.5 min (both of those: 4 steps) on 16 vCPUs, summing to 14 min."]}}